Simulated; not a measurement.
{"formula": "Cu2MgO4", "space_group": "I4_1/amd", "property": "lattice thermal conductivity", "of": {"temperature_K": 600}, "method": {"name": "the phonons' Boltzmann equation with three-phonon, four-phonon and isotope scattering, and wave-like tunnelling between branches, on forces from r²SCAN", "program": "The DFT code, phono3py 4.13 and FourPhonon 1.3, with our own scripts for the force constants", "known_error": "In our test of r²SCAN near 300 K on 44 crystals that are bonded in three dimensions, it lay typically 13% above single crystals' measured values and 50% above polycrystals', and one in ten was off by a factor of 2."}, "notes": ["The conductivity is a mean over directions, for the perfect lattice as it is at 0 K, whether or not that survives to this temperature.", "The force constants were fitted to the forces in 72 randomly displaced supercells, with Born charges found by perturbation theory with r²SCAN.", "The strongest bonds set the cubic forces' share, which says little of a loosely held atom.", "The carriers' medians are weighted by the heat that each mode carries, and that of the free path needn't be the product of the other two. These medians follow whichever modes still carry the heat, so more scattering can raise them.", "The carriers' speed along a direction is only its part that way, and the figures that name no direction are of the mean.", "Branches are counted from the lowest at each wavevector.", "The phonons' mesh has 810 wavevectors, and a listed mode's share of the heat is that of all its equivalent wavevectors together. The modes nearest Γ also stand for the longer waves that the mesh misses, so their shares, and those of the lowest frequencies, depend on the mesh.", "Tunnelling between branches is in the conductivity, and is left out of the shares of the heat and of the medians.", "The crystal is taken as perfectly ordered, and any mixing of its elements on one kind of site, as in a solid solution, would usually lower the conductivity, and greatly if their masses differ widely.", "Wavevectors q are in the reciprocal axes of the conventional cell.", "The remaining notes are on the crystal's structure and ground state.", "In our tests on oxides and fluorides of Cu or Ag that is beyond divalent, the gap in r²SCAN was typically 45 to 65% narrower than HSE06's, which may itself be too wide."], "caution": "The crystal's structure or ground state is in some doubt; see the notes after the results.", "structure": {"origin_choice": 2, "cell": {"a": 5.409, "c": 10.755}, "sites": [["Cu", "8c", 0, 0, 0], ["Mg", "4b", 0, 0.25, 0.375], ["O", "16h", 0, 0.0241, 0.7466]], "relaxed_in": "r²SCAN", "starting_structure": "a calculated one from the Materials Project"}, "values": {"conductivity_W_per_m_K": 13, "conductivity_by_axis_W_per_m_K": {"a": 17, "b": 17, "c": 2.8}, "isotopically_pure_conductivity_W_per_m_K": 13, "conductivity_in_100_nm_grains_W_per_m_K": 10, "conductivity_by_axis_within_one_100_nm_grain_W_per_m_K": {"a": 14, "b": 14, "c": 1.9}, "frequency_below_which_heat_is_carried_in_100_nm_grains_cm-1": {"50%": 119, "90%": 290}, "percent_of_heat_by_the_lowest_three_branches_in_100_nm_grains": 41, "lattice_thermal_diffusivity_mm2_per_s": 3.7, "isochoric_heat_capacity_MJ_per_m3_K": 3.37, "heat_carriers": {"median_free_path_nm": 19, "median_speed_km_per_s": 4.1, "median_lifetime_ps": 4.5, "percent_of_heat_capacity_that_carries_half_the_heat": 3.0}, "heat_carriers_along_the_best_direction": {"median_speed_km_per_s": 3.6, "median_lifetime_ps": 4.4, "percent_of_heat_capacity_that_carries_half_the_heat": 1.6}, "heat_carriers_along_the_worst_direction": {"median_speed_km_per_s": 2.0, "median_lifetime_ps": 12, "percent_of_heat_capacity_that_carries_half_the_heat": 0.24}, "frequency_below_which_heat_is_carried_cm-1": {"50%": 99, "90%": 268}, "percent_of_heat_by_frequency_cm-1": {"0 to 50": 11, "50 to 100": 40, "100 to 150": 22, "150 to 200": 9, "200 to 250": 6, "250 to 300": 5, "300 to 350": 1, "350 to 400": 1, "over 400": 5}, "percent_of_heat_by_branch": {"1": 14, "2": 20, "3": 14, "4": 6, "5": 9, "6": 8, "7 to 42": 28}, "modes_that_carry_the_most_heat": [{"branch": 3, "at": "q = (1/9, 0, 1/5)", "equivalent_wavevectors": 8, "frequency_cm-1": 55, "speed_km_per_s": 6.5, "lifetime_ps": 16, "percent_of_heat": 2.5}, {"branch": 3, "at": "q = (1/9, 0, 0)", "equivalent_wavevectors": 4, "frequency_cm-1": 51, "speed_km_per_s": 7.0, "lifetime_ps": 22, "percent_of_heat": 2.4}, {"branch": 2, "at": "q = (2/9, 1/9, 1/5)", "equivalent_wavevectors": 16, "frequency_cm-1": 57, "speed_km_per_s": 5.6, "lifetime_ps": 12, "percent_of_heat": 2.1}, {"branch": 2, "at": "q = (1/9, 1/9, 1/5)", "equivalent_wavevectors": 8, "frequency_cm-1": 48, "speed_km_per_s": 4.2, "lifetime_ps": 24, "percent_of_heat": 1.4}, {"branch": 2, "at": "q = (2/9, 1/9, 0)", "equivalent_wavevectors": 8, "frequency_cm-1": 54, "speed_km_per_s": 6.1, "lifetime_ps": 13, "percent_of_heat": 1.4}, {"branch": 2, "at": "q = (1/3, 1/9, 1/5)", "equivalent_wavevectors": 16, "frequency_cm-1": 67, "speed_km_per_s": 5.8, "lifetime_ps": 7.6, "percent_of_heat": 1.3}, {"branch": 2, "at": "q = (2/9, 1/9, 2/5)", "equivalent_wavevectors": 16, "frequency_cm-1": 64, "speed_km_per_s": 4.8, "lifetime_ps": 10, "percent_of_heat": 1.3}, {"branch": 2, "at": "q = (1/9, 1/9, 0)", "equivalent_wavevectors": 4, "frequency_cm-1": 45, "speed_km_per_s": 4.4, "lifetime_ps": 33, "percent_of_heat": 1.2}], "heat_capacity_weighted_anharmonic_linewidth_percent_of_frequency": 2.3, "cubic_forces_at_classical_thermal_displacements_percent_of_harmonic": 23, "four_phonon_percent_of_heat_carrying_phonons_scattering": 14, "tunnelling_percent_of_conductivity": 8}, "ground_state": {"method": "r²SCAN", "program": "dft", "energy_above_hull_meV_per_atom": 46, "magnetic_order": "none"}, "notes_on_the_results": {"notes": ["The conductivity would be 16% higher without four-phonon scattering, and 2% lower in the relaxation-time approximation.", "Our own correction for the longest sound waves, which phono3py's mesh samples poorly, gives 5% of the conductivity.", "The grains' walls are taken to scatter every phonon. The conductivity in grains includes 1.0 W/(m K) of tunnelling, which was calculated again with the walls' scattering added to the modes' widths. The values by axis within one grain include tunnelling.", "Tunnelling isn't calculated again for the mean values without four-phonon scattering and with one isotope of each element, but is held at 1.0 W/(m K).", "By the fitted force constants, the lowest optical mode at Γ is 81 cm⁻¹, moving the atoms mostly perpendicular to c, with 62% of its kinetic energy on Cu and 29% on O; and the lowest mode of the waves that double the cell, at q = (1/2, 0, 1/2), is 45 cm⁻¹, moving the atoms mostly perpendicular to c, with 67% of its kinetic energy on Cu and 33% on O. A mode can be low because its atoms are heavy, so these shares needn't show which atom is held most loosely.", "A separate calculation of its harmonic spectrum, by frozen waves, found no imaginary mode at its own wavevectors.", "The remaining notes are on the crystal's structure and ground state.", "Another structure of this formula, one from the Materials Project in space group I4_1/a, lies 35 meV per atom below the crystal."]}, "run_times": {"this_property": ["Drawing of randomly displaced supercells: 1 s on 4 vCPUs (Intel Xeon).", "r²SCAN single point, 70 runs: from 8 s (56 atoms, 12 k-points) to 28 s (70 atoms, 24 k-points) on 16 vCPUs (AMD EPYC), summing to 17 min.", "r²SCAN single point, 6 runs (42 atoms): from 25 s (9 k-points) to 31 s (12 k-points) on 4 vCPUs (AMD EPYC), summing to 2.9 min.", "r²SCAN DFPT permittivity and Born charges with their ground state (14 atoms, 147 k-points, further k-points of its own for the field's response): 17 s on 16 vCPUs (AMD EPYC).", "phono3py and FourPhonon, phonon Boltzmann transport with three-phonon scattering and randomly sampled four-phonon processes, after a fit of force constants to given forces (14 atoms, 810 three-phonon q-points): 3.3 min on 16 vCPUs (AMD EPYC).", "Together these used 5.7 vCPU-hours."]}}